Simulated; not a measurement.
{"formula": "SrRh4Sn2", "space_group": "P4_2/mnm", "property": "relaxed structure and formation energy", "method": {"name": "r²SCAN", "program": "dft", "known_error": "On alloys and other crystals with few anions or none in our tests, it missed measured formation enthalpies by 0.05 eV per atom and volumes by 1.5% on average. Its competing phases and elements may have used any of our builds. Put on one zero, their energies agreed within 0.13 meV per atom in nine of ten, but about one magnetic run in fifty ended in another state."}, "notes": ["A learned potential took the relaxation's first steps, and DFT finished it. No distortion of lower symmetry was looked for, except any that an order of spins or orbitals brings, so the crystal may be unstable against one.", "The values with spin–orbit coupling rest on a further run, with no atom moved. All the others leave it out.", "The hull is built from a list of measured and predicted phases of these elements, in the same method. Most of those were relaxed by a learned potential and then loosely by DFT, which in a few left the potential's cell as it was.", "In our tests the cohesive energies of 22 transition metals missed by 0.4 eV per atom on average, and a compound carries its elements' errors in proportion.", "The states at the Fermi level are averaged over about 0.1 eV.", "The formation energy is relative to fcc Sr (ferromagnetic in r²SCAN, unlike the real metal; the moments lower that metal by about 8 meV per Sr atom), fcc Rh and grey Sn.", "Our list of phases has no other structure of this formula, so none was compared.", "r²SCAN puts grey tin, the reference for Sn, about 0.1 eV per atom too far below white tin, the metal (against the real difference in Mehl et al., arXiv:2010.07168). So a metal's formation energy can be about 0.1 eV too high for each Sn atom, as our fit to measured intermetallics also finds, with a wide scatter. That changes its energy above the hull only where elemental Sn is a competing phase."], "structure": {"cell": {"a": 8.138, "c": 4.043}, "sites": [["Sr", "2a", 0, 0, 0], ["Rh", "8i", 0.1436, 0.576, 0], ["Sn", "4f", 0.2735, 0.2735, 0]], "relaxed_in": "r²SCAN", "before_relaxation": {"source": "a calculated one from the Alexandria database", "space_group": "P4_2/mnm", "cell": {"a": 8.167, "c": 4.106}, "sites": [["Sr", "2a", 0, 0, 0], ["Rh", "8i", 0.1439, 0.5777, 0], ["Sn", "4f", 0.2738, 0.2738, 0]]}}, "values": {"formation_energy_eV_per_atom": -0.463, "energy_above_hull_meV_per_atom": 53, "cohesive_energy_eV_per_atom": 4.76, "band_gap_eV": 0.0, "states_at_fermi_level_per_eV_per_atom": 0.45, "unenhanced_sommerfeld_coefficient_mJ_per_K2_per_mol_of_atoms": 1.06, "density_g_per_cm3": 9.14, "volume_Å3_per_atom": 19.12, "magnetic_order": "none", "formation_energy_with_spin_orbit_eV_per_atom": -0.461, "band_gap_with_spin_orbit_eV": 0.0, "states_at_fermi_level_with_spin_orbit_per_eV_per_atom": 0.46, "dimensions_of_bonding": 3, "is_polar": false, "nearest_neighbours_Å": {"Rh–Rh": 2.64, "Rh–Sn": 2.67, "Sr–Sn": 3.15}, "neighbours": {"Sr": "6 Sn (2 at 3.15 and 4 at 3.30 Å), 12 Rh (8 at 3.59 and 4 at 3.64 Å) and 2 Sr at 4.04 Å", "Rh": "6 Rh (1 at 2.64, 4 at 2.75 and 1 at 3.23 Å), 3 Sn (2 at 2.67 and 1 at 2.68 Å) and 3 Sr (2 at 3.59 and 1 at 3.64 Å) [1 more Sn at 3.61 Å]", "Sn": "6 Rh (4 at 2.67 and 2 at 2.68 Å) and 3 Sr (1 at 3.15 and 2 at 3.30 Å)"}, "lowest_mixture_of_other_formulas": [{"formula": "SrRh3Sn2", "space_group": "P6/mmm", "share_of_atoms": 0.857, "formation_energy_eV_per_atom": -0.601, "structure_is_from": "Alexandria"}, {"formula": "Rh", "share_of_atoms": 0.143}], "energy_above_that_mixture_meV_per_atom": 53}, "notes_on_the_results": {"notes": ["No lower state came from starting with parallel spins."]}, "run_times": {"relaxation_and_ground_state": ["The learned potential PET-MAD, first guess at the structure, which DFT may not use (14 atoms): 11 s on 4 vCPUs (Intel Xeon).", "r²SCAN single point, 5 runs (14 atoms): from 6 s (108 k-points, light settings) to 43 s (350 k-points) on 4 vCPUs, summing to 1.7 min.", "r²SCAN relaxation (14 atoms, 160 k-points, 6 steps): 16 s on 16 vCPUs (Intel Xeon).", "r²SCAN single point with band energies (14 atoms, 160 k-points, bands at 103 k-points): 21 s on 16 vCPUs (Intel Xeon).", "r²SCAN single point with density of states (14 atoms, 64 k-points, 512-point k-mesh for the density of states): 15 s on 4 vCPUs (AMD EPYC).", "r²SCAN+SOC single point with density of states (14 atoms, 64 k-points, 512-point k-mesh for the density of states): 41 s on 16 vCPUs (Intel Xeon).", "Together these used 29 vCPU-minutes."]}}